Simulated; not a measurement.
{"formula": "Cu3SbS4", "space_group": "I-42m", "property": "barrier to an atom's migration", "of": {"atom": "Cu", "mechanism": "interstitial", "path": "the easiest that leads in all three directions"}, "method": {"name": "r²SCAN in a supercell, on paths from nudged elastic bands in the learned potential PET-MAD", "program": "The DFT code, with UPET 0.3.1 and ASE 3.30 for the paths"}, "notes": ["The barrier is the least energy, above the lowest form of one isolated interstitial, at which the hops that were found join into one network in three directions. The energy to make the interstitial, its binding to other defects, and zero-point motion are left out.", "The potential's own figures, the hops' lengths, the neighbours at the saddle and the size corrections come from structures that the learned potential PET-MAD relaxed and DFT didn't. The potential was trained on r²SCAN.", "Each energy has its own size correction, for the strain between the defect and its periodic copies, which the potential finds in a cell of 320 atoms.", "The limiting hop is that of DFT's path, and needn't be the one that sets the potential's own barrier.", "An element's sites are numbered in the order in which the structure lists them.", "The search follows a limited number of forms and hops, and can miss a lower path.", "Fixed settings of the search for hops, unless a run says otherwise: BFGS relaxes the defect's forms to 0.015 eV/Å or for 150 steps, whichever comes first. Each hop is first relaxed halfway along, in up to 5 of the roomiest ways past the atoms in between. Only hops that may bear on a barrier, and a few more, get a band, by one of those ways. Another way gets one only if its middle lies below that band's top, so a lower way can be missed. A band starts with 5 to 9 images between its ends, and has springs of 1 eV/Å² and the improved tangent. FIRE moves it to 0.3 eV/Å or for 25 steps, and then, with its top image climbing and looser limits for the others, to 0.04 eV/Å or for 80 steps. A band that passes a resting place is split there. A top image that hasn't settled is then moved on its own, by BFGS. A hop is given up if its ends relax to other places, if over 0.12 eV/Å is left on its top image, or if an atom jumps over 2.2 Å between images. In a larger cell BFGS relaxes each form and saddle to 0.01 eV/Å or for 110 steps, with a saddle kept from moving along its band. Any band still running 120 minutes into the search is stopped, and so is any relaxation at 180 minutes.", "Fixed settings of DFT's correction of a hop: it takes up to 10 quasi-Newton steps, which start from the potential's force constants and move no atom over 0.2 Å. They end once the next is predicted to change the energy by under 0.02 eV, or 0.06 after the last that is allowed, and that change is added. A saddle whose first forces reach 0.15 eV/Å (rms) is also tested by a step off it, if any step is left.", "The values leave out spin–orbit coupling.", "The remaining notes are on the crystal's structure and ground state.", "r²SCAN puts Cu's and Ag's filled d levels too high, so such a compound's gap is typically 0.6 to 1.1 eV too narrow, and can close."], "caution": "Some of these results are doubtful; see the notes after them.", "structure": {"cell": {"a": 5.373, "c": 10.735}, "sites": [["Cu", "2a", 0, 0, 0], ["Cu", "4d", 0, 0.5, 0.25], ["Sb", "2b", 0, 0, 0.5], ["S", "8i", 0.2383, 0.2383, 0.1317]], "relaxed_in": "r²SCAN", "starting_structure": "a measured one from the Crystallography Open Database"}, "values": {"barrier_in_all_three_directions_eV": 0.24, "hops_calculated_in_DFT": [{"between": "form C and form D", "atoms_move_by_Å": [1.36, 0.99], "saddle_above_the_lowest_form_eV": 0.19}, {"between": "form A and form D", "atoms_move_by_Å": [2.07, 1.31], "saddle_above_the_lowest_form_eV": 0.23}, {"between": "form A and form D", "atoms_move_by_Å": [2.15, 1.36], "saddle_above_the_lowest_form_eV": 0.24}], "energy_above_the_lowest_form_eV": {"form B": 0.0, "form C": 0.03, "form A": 0.05, "form D": 0.18}, "neighbours_of_the_atom_that_moves_farthest": {"at_the_limiting_saddle": "2 S at 2.15 to 2.24 Å, 1 more S at 2.76 Å and 1 Sb at 2.95 Å", "nearest_other_atom_there": "Cu at 2.38 Å", "nearest_S_there_had_they_not_moved": "1.83 to 2.22 Å"}, "size_correction_in_the_barrier_eV": 0.02, "by_the_learned_potential_alone": {"barrier_in_all_three_directions_eV": 0.28, "energies_along_the_limiting_hop_without_size_correction_eV": [0.0, 0.13, 0.21, 0.24, 0.27, 0.28, 0.23], "limiting_hop_bows_by_Å": 0.1}}, "ground_state": {"method": "r²SCAN", "program": "dft", "energy_above_hull_meV_per_atom": 15, "magnetic_order": "none"}, "notes_on_the_results": {"notes": ["The supercell has 64 atoms and repeats every 10.7 Å, with the crystal's lattice held. The interstitial is neutral, since the crystal comes out as a metal. If the real one has a gap, its interstitial may be charged, and have another barrier.", "As the potential relaxes it, without DFT, the interstitial can rest in several forms. Form A is at (0.00, 0.50, 0.00), with 4 S at 2.40 Å and 2 Sb at 2.88 Å. Form B, which is 0.05 eV higher, is at (0.50, 0.50, 0.24), with 4 S at 2.33 Å and 1 Sb at 2.81 Å. Form C, which is 0.09 eV higher, is at (0.36, 0.36, 0.30), with 3 S at 2.20 to 2.30 Å and 3 Cu at 2.44 to 2.48 Å. Form D, which is 0.22 eV higher, is a pair of Cu atoms 2.38 Å apart, in place of one on a site of Cu2.", "The potential's figures are counted from its own lowest form, which it puts 0.05 eV below the one that is lowest in r²SCAN.", "For the lowest interstitial, the limiting saddle, the other forms and the other saddles, DFT's energy is that of a structure which the potential relaxed and DFT didn't, since DFT's forces on it were already small.", "On the potential's interstitial and saddle, r²SCAN found forces of 0.04 eV/Å (rms), for which the change from relaxing, under 0.02 eV, was only estimated.", "Of 28 candidate hops, the potential has a finished band for 20. With no correction for the cell's size, it has the limiting hop's top at 0.28 eV. The lowest hops that this calculation left to the potential are one from form B to form C, of 1.25 Å, with its top at 0.20 eV; one from form C to form C, in which 2 atoms move together, by 2.05 and 2.05 Å, at 0.26 eV; one from form C to form D, in which 2 atoms move together, by 1.31 and 1.22 Å, at 0.36 eV.", "The easiest path, which crosses the crystal in the ab plane, takes 0.20 eV, by a calculation that rests partly on structures which only the potential relaxed.", "In the supercell the potential has 0.26 eV for the saddle that limits its own easiest path, and on the same structures, with no atom moved, a second potential, PET-OMat, has 0.14 eV."]}, "run_times": {"this_property": ["The learned potential PET-MAD, relaxations and nudged elastic bands for an interstitial's hops, then single points of the smaller cell in PET-OMat (65 atoms, at least 20 paths, minima and saddles relaxed again with 321 atoms): 22 min on 16 vCPUs (AMD EPYC).", "The learned potential PET-MAD, finite-difference Hessian to precondition DFT's steps, 7 runs (65 atoms): 36 to 58 s each on 4 vCPUs, summing to 5.4 min.", "r²SCAN single point, 7 runs (65 atoms, 75 k-points): 1.7 to 4.6 min each on 16 vCPUs (AMD EPYC), summing to 22 min.", "Together these used 12 vCPU-hours."]}}